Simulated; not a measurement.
{"formula": "ScCu3Ga2", "space_group": "P6_3/mmc", "property": "optical response and colour of a metal", "method": {"name": "r²SCAN", "program": "dft", "known_error": "In our tests on 21 metals, its reflectance near 633 nm missed the measured one by 4 percentage points in the median, but by 19 to 28 in copper, TiN and AuAl₂, and in an earlier test by 38 in VN."}, "notes": ["The spectrum is that of independent particles, without local fields or spin–orbit coupling. The free electrons' damping isn't calculated, but taken as 0.1 eV. The transitions between bands are smeared by 0.1 eV, and their lifetimes, which would smooth peaks and dips, are left out.", "A reflectance is a flat surface's at normal incidence, and the colour is that of its mirror reflection in daylight. They and ε are means over polarisations. The film is free-standing and has that mean ε, and the sunlight is AM1.5G. The sphere is far smaller than the wavelength, and a value for a range is a mean over photon energy.", "r²SCAN puts the filled d bands of Cu too high, so any transitions from them begin too low, in a true metal by some tenths of an eV.", "The lowest plasmon is taken as the first energy at which ε₁ rises through zero with an ε₂ under 2, or under 5 if that zero is sharp. The strongest peak of energy loss can lie far higher. Over 8 eV ε₁ often grazes zero, so the plasmon can be many eV wide, and another zero could have counted. Its energy hasn't been tested against measurement."], "structure": {"cell": {"a": 4.132, "c": 11.703}, "sites": [["Sc", "2b", 0, 0, 0.25], ["Cu", "2a", 0, 0, 0], ["Cu", "4f", "1/3", "2/3", 0.1363], ["Ga", "4f", "1/3", "2/3", 0.587]], "relaxed_in": "r²SCAN", "starting_structure": "a calculated one from the Alexandria database"}, "values": {"unscreened_plasma_energy_of_free_electrons_eV": 4.92, "least_unscreened_plasma_energy_over_polarisations_eV": 2.89, "polarisation_of_plasmon_and_onset": "across c", "lowest_plasmon_eV": 14.22, "interband_onset_eV": null, "reflectance_percent": {"450 nm": 57, "550 nm": 59, "633 nm": 60, "650 nm": 61}, "permittivity_at_633_nm": {"ε1": -7.0, "ε2": 19}, "interband_ε2": {"0.5 eV": 34, "0.75 eV": 48, "1 eV": 44, "1.25 eV": 47, "1.5 eV": 32, "2 eV": 19, "3 eV": 11, "5 eV": 8.7}, "plasmonic_quality_−ε1/ε2_at_633_nm": 0.36, "colour_CIELAB": {"L*": 81, "a*": -1, "b*": 1, "C*": 2}, "sunlight_absorbed_by_an_opaque_piece_percent": 35, "daylight_through_a_10_nm_film_percent": 23, "width_of_hyperbolic_range_eV": 0.08, "absorption_of_a_small_sphere_in_water_um2_per_um3": {"400 to 700 nm": 16, "700 to 1350 nm": 4.4}, "mean_interband_ε2_from_800_to_2500_nm": 42}, "ground_state": {"method": "r²SCAN", "program": "dft", "energy_above_hull_meV_per_atom": 35, "magnetic_order": "none"}, "notes_on_the_results": {"notes": ["The free electrons' plasma energy is 4.92 eV (5.7 across c and 2.9 along c). The plasmon is given for light polarised across c, where the crystal conducts best. That polarisation's ε₁ first rises through zero at 2.85 eV, but with an ε₂ of 14 that is too damped to count as a plasmon. The lowest zero that is sharp, or has little loss, is the plasmon at 14.22 eV.", "Up to 8 eV, the mean ε₂ of the transitions between bands has local peaks of 47 at 0.8 eV and 15 at 3.4 eV. For light polarised across c, the ε₂ of the transitions between bands is already over 1 at 0.3 eV, the lowest energy that is looked at, so no onset is given. A clear window, in which it stays under 1 just above the plasmon, is looked for only where the plasmon lies under 5 eV.", "At 633 nm, by axis, ε is −3.1 + 17i across c and −15 + 25i along c. Depending on the polarisation, it reflects 55% across c and 70% along c, a contrast of 15 points.", "The absorption of a small sphere of it in water has no strong, clear peak between 0.5 and 5 eV, but rises to 60 μm² per μm³ by 5 eV. The sphere's plasmon needs ε₁ near −3.5 and a small ε₂.", "From 0.46 eV to 0.54 eV the crystal is hyperbolic: ε₁ is negative for one polarisation and positive for another, and in both larger in size than ε₂. The loss matters least at 0.48 eV, where ε is −90 + 72i across c and 26 + 19i along c. Its lower end is set by the positive ε₁, and just beyond it ε is 19 + 20i along c. Its upper end is set by the negative ε₁, and just beyond it ε is −65 + 65i across c."]}, "run_times": {"this_property": ["r²SCAN single point with independent-particle optics (12 atoms, 484 k-points, 160 bands, k·p interpolation between the k-points): 2.4 min on 4 vCPUs (AMD EPYC)."]}}